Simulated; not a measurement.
{"formula": "Ag3Sn", "space_group": "Pmmn", "property": "barrier to an atom's migration", "of": {"atom": "Ag", "mechanism": "vacancy", "path": "the easiest that leads in all three directions"}, "method": {"name": "r²SCAN in a supercell, on paths from nudged elastic bands in the learned potential PET-MAD", "program": "The DFT code, with UPET 0.3.1 and ASE 3.30 for the paths", "known_error": "For vacancies in eight pure metals in our tests, plain r²SCAN missed measured barriers by 0.12 eV on average."}, "notes": ["The barrier is the least energy, above the lowest form of one isolated vacancy, at which the hops that were found join into one network in three directions. The energy to make the vacancy, its binding to other defects, and zero-point motion are left out.", "The supercell has 64 atoms and repeats every 11.3 Å, with the crystal's lattice held. The vacancy is neutral, since the crystal is a metal.", "The potential's own values, the neighbours at the saddle and the size corrections come from structures that the learned potential PET-MAD relaxed and DFT didn't. The potential was trained on r²SCAN.", "Each energy has its own size correction, for the strain between the defect and its periodic copies, which the potential finds in a cell of 256 atoms.", "An element's sites are numbered in the order in which the structure lists them.", "Fixed settings of the search for hops, unless a run says otherwise: BFGS relaxes the defect's forms to 0.015 eV/Å or for 150 steps, whichever comes first. A band starts with 5 to 9 images between its ends, and has springs of 1 eV/Å² and the improved tangent. FIRE moves it to 0.3 eV/Å or for 25 steps, and then, with its top image climbing and looser limits for the others, to 0.04 eV/Å or for 80 steps. A band that passes a resting place is split there. A top image that hasn't settled is then moved on its own, by BFGS. A hop is given up if its ends relax to other places, if over 0.12 eV/Å is left on its top image, or if an atom jumps over 2.2 Å between images. In a larger cell BFGS relaxes each form and saddle to 0.01 eV/Å or for 110 steps, with a saddle kept from moving along its band. Any band still running 120 minutes into the search is stopped, and so is any relaxation at 180 minutes.", "Fixed settings of DFT's correction of a hop: it takes up to 10 quasi-Newton steps, which start from the potential's force constants and move no atom over 0.2 Å. They end once the next is predicted to change the energy by under 0.02 eV, or 0.06 after the last that is allowed, and that change is added. A saddle whose first forces reach 0.15 eV/Å (rms) is also tested by a step off it, if any step is left.", "The values leave out spin–orbit coupling.", "The remaining notes are on the crystal's structure and ground state.", "r²SCAN puts grey tin, the reference for Sn, about 0.1 eV per atom too far below white tin, the metal (against the real difference in Mehl et al., arXiv:2010.07168). So a metal's formation energy can be about 0.1 eV too high for each Sn atom, as our fit to measured intermetallics also finds, with a wide scatter. That changes its energy above the hull only where elemental Sn is a competing phase."], "caution": "Some of these results are doubtful; see the notes after them.", "structure": {"origin_choice": 2, "cell": {"a": 4.801, "b": 6.005, "c": 5.219}, "sites": [["Ag", "2a", 0.25, 0.25, 0.1731], ["Ag", "4e", 0.25, 0.0004, 0.6623], ["Sn", "2b", 0.25, 0.75, 0.1679]], "relaxed_in": "r²SCAN", "starting_structure": "a measured one from the Crystallography Open Database"}, "values": {"barrier_in_all_three_directions_eV": 0.55, "hops_calculated_in_DFT": [{"between": "Ag1 and Ag2", "length_Å": 2.96, "saddle_above_the_lowest_form_eV": 0.44}, {"between": "Ag1 and Ag2", "length_Å": 3.06, "direction": "along ⟨012⟩", "saddle_above_the_lowest_form_eV": 0.55}], "energy_above_the_lowest_form_eV": {"Ag1": 0.0, "Ag2": 0.02}, "neighbours_of_the_moving_atom": {"at_the_limiting_saddle": "3 Sn at 2.70 to 2.74 Å and 5 Ag at 2.86 to 3.14 Å", "nearest_other_atom_there": "Ag at 3.77 Å", "nearest_Sn_there_had_they_not_moved": "2.41 to 2.63 Å", "nearest_Sn_when_it_is_on_its_lattice_site": "4 at 2.97 to 3.04 Å"}, "size_correction_in_the_barrier_eV": 0.02, "by_the_learned_potential_alone": {"barrier_in_all_three_directions_eV": 0.55, "energies_along_the_limiting_hop_without_size_correction_eV": [0.0, 0.18, 0.44, 0.54, 0.45, 0.2, 0.02], "limiting_hop_bows_by_Å": 0.2}}, "ground_state": {"method": "r²SCAN", "program": "dft", "energy_above_hull_meV_per_atom": 19, "magnetic_order": "none"}, "notes_on_the_results": {"notes": ["As the potential relaxes it, without DFT, the vacancy is lowest at Ag1. It is 0.03 eV higher at Ag2.", "For the lowest vacancy, the limiting saddle, the other form and the other saddle, DFT's energy is that of a structure which the potential relaxed and DFT didn't, since DFT's forces on it were already small. The path also needs 1 other kind of hop, with a lower saddle, which this calculation left to the potential. Only hops between Ag's own sites were tried, though in an alloy a path through another element's may be lower.", "On the potential's vacancy and saddle, r²SCAN found forces of 0.03 eV/Å (rms), so small that the energy to be gained by relaxing was only estimated.", "The easiest path, which crosses the crystal along b, takes 0.40 eV, by a calculation that rests partly on structures which only the potential relaxed.", "In the supercell the potential has 0.38 eV for the saddle that limits its own easiest path, and on the same structures, with no atom moved, a second potential, PET-OMat, has 0.37 eV.", "The search follows a limited number of forms and hops, and can miss a lower path. Of 9 candidate hops, 6 were followed to a saddle."]}, "run_times": {"this_property": ["The learned potential PET-MAD, relaxations and nudged elastic bands for a vacancy's hops (63 atoms, at least 6 paths, minima and saddles relaxed again with 255 atoms): 2.0 min on 16 vCPUs (AMD EPYC).", "The learned potential PET-MAD, finite-difference Hessian to precondition DFT's steps, 4 runs (63 atoms): 33 to 50 s each on 4 vCPUs (AMD EPYC), summing to 2.8 min.", "r²SCAN single point, 4 runs (63 atoms, 45 k-points): 71 s to 2.2 min each on 16 vCPUs (AMD EPYC), summing to 6.9 min.", "Together these used 2.5 vCPU-hours."]}}